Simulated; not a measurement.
{"material": "amorphous In₅₇Ge₂₆Zn₁₂Hf₅ oxide", "family": "amorphous oxide semiconductors", "design": {"base": "In", "second": "Hf", "second_percent": 5, "third": "Zn", "third_percent": 12, "fourth": "Ge", "fourth_percent": 26}, "nominal_atomic_percent": {"Ge": 10.02, "Hf": 1.93, "In": 21.97, "O": 61.46, "Zn": 4.62}, "method": "The learned potential PET-MAD-S 1.6 cooled 6 melts of about 100 atoms (starting temperature 3200 to 3900 K) at 70 to 260 K/ps, with its pressure corrected to DFT's, to 45% of their starting temperature, and then to 300 K in a few ps. r²SCAN+rVV10 then relaxed each glass's atoms and volume at 0 K. Springs kept the hot anions from pairing. So fast a quench leaves more disorder than a real glass has, and the composition may really crystallise or unmix. VASP then calculated the cells in r²SCAN+rVV10 at one k-point, without spin. A cell counts as relaxed if no force is over 0.15 eV/Å. A learned potential proposes how the ions follow a strain or a field, and directions in which it slides are pinned. That can leave one cell's modulus a fifth too high. The moduli are Voigt's averages, an upper bound. Neighbours are counted within 1.32 times the cation's usual distance to its three nearest anions, and their means are over the cations. The mean bond length averages each kind of bond's median. The formation energy is from the elements' crystals and molecules, whose runs had their own cutoff and k-meshes, with no correction. The electrons' responses are plain r²SCAN's. The spectrum is of independent electrons on a finer mesh, with the empty bands raised by HSE06's shift. Tauc's line is fitted where α is 30,000 to 200,000 per cm, and no gap is given where it ends well below the cells' lowest transitions. The index is at 633 nm, from ε∞ in a finite field, with that spectrum's dispersion.", "check_against_measurements": {"summary": "Against measurements on dense films and bulk glasses of oxides and oxynitrides, this method's mean error, and its root-mean-square error in a change, were: density 1% low and 5% (45 cases); Young's modulus 18% low and 21% (29 cases); index 1% high and 3% (34 cases); dielectric constant κ 3% low and 37% (76 cases); Tauc gap 13% low and 23% (31 cases, and 1 with no value). Over amorphous materials of all sorts, they were 1% high and 2% for 50 bond lengths, and 1% high and 13% for 53 coordination numbers. No formation energy or thermal conductivity was compared.", "properties": {"density": {"bar": "met", "least_change_taken_as_resolved": "12%"}, "Young's modulus": {"bar": "missed, with an error in a change of 21% (23% among films), against a bar of 11% and 64% for predicting no change", "least_change_taken_as_resolved": "26%"}, "refractive index": {"bar": "missed, with an error in a change of 4.1% among films, against a bar of 3.5% and 19% for predicting no change", "least_change_taken_as_resolved": "7%"}, "dielectric constant κ": {"bar": "missed, with an error in a change of 37% (45% among films), against a bar of 15% and 90% for predicting no change", "least_change_taken_as_resolved": "57%"}, "mean bond length": {"bar": "missed, with an error in a change of 2.7% among films, against a bar of 2% and 22% for predicting no change", "least_change_taken_as_resolved": "4%"}, "mean coordination number": {"bar": "missed, with an error in a change of 13% (15% among films), against a bar of 10% and 69% for predicting no change", "least_change_taken_as_resolved": "17%"}}}, "density_g_per_cm3": {"mean": 6.299, "standard_error": 0.074, "cells": 6}, "youngs_modulus_gpa": {"mean": 98.249, "standard_error": 3.527, "cells": 6}, "refractive_index": {"mean": 2.011, "standard_error": 0.016, "cells": 4}, "static_dielectric_constant": {"mean": 14.632, "standard_error": 0.455, "cells": 4}, "mean_coordination": {"mean": 5.22, "standard_error": 0.087, "cells": 6}, "mean_bond_length_angstrom": {"mean": 2.057, "standard_error": 0.005, "cells": 6}, "formation_energy_ev_per_atom": {"mean": -1.874, "standard_error": 0.004, "cells": 6}, "reuss_lower_bound_on_youngs_modulus_gpa": 92.503, "neighbours": {"Ge": {"O": {"number": 4.417, "median_distance_angstrom": 1.786}}, "Hf": {"O": {"number": 6.25, "median_distance_angstrom": 2.105}}, "In": {"O": {"number": 5.644, "median_distance_angstrom": 2.157}}, "O": {"Ge": {"number": 0.716, "median_distance_angstrom": 1.786}, "Hf": {"number": 0.203, "median_distance_angstrom": 2.105}, "In": {"number": 2.014, "median_distance_angstrom": 2.157}, "Zn": {"number": 0.341, "median_distance_angstrom": 2.01}}, "Zn": {"O": {"number": 4.5, "median_distance_angstrom": 2.01}}}, "notes_on_the_results": {"remarks": ["2 of the 6 melts showed Bragg peaks at first, and ended amorphous only when cooled again, faster.", "HSE06's highest filled and lowest empty levels at Γ, which may be a defect's, lie 2.64, 2.84, 2.66, 2.69 eV apart in the cells. It puts the six levels on each side of the gap 1.18 eV further apart, on average, than r²SCAN does.", "No Tauc gap is given, since the fitted line ends below the cells' lowest transitions.", "The cells' own indices are 2.005, 1.972, 2.012, 2.052, and those cells' mean density is 6.249 g/cm³."]}, "run_times": ["melt and quench on the learned potential PET-MAD-S 1.6 (with VASP's single points, to correct its pressure), 6 runs (99 to 101 atoms): 2,632 to 6,649 s each on 16 vCPUs (AMD EPYC).", "r²SCAN+rVV10 relaxation in VASP, 6 runs (99 to 101 atoms): 1,302 to 7,431 s each on 16 vCPUs (AMD EPYC, Intel Xeon).", "r²SCAN response to a field in VASP, 4 runs (99 to 101 atoms): 2,714 to 5,339 s each on 16 vCPUs (AMD EPYC).", "r²SCAN+rVV10 force constants in VASP, 4 runs (99 to 101 atoms): 1,429 to 2,501 s each on 16 vCPUs (AMD EPYC, Intel Xeon).", "r²SCAN+rVV10 elastic constants in VASP, 6 runs (99 to 101 atoms): 2,895 to 5,117 s each on 16 vCPUs (AMD EPYC, Intel Xeon).", "HSE06 levels in VASP, 4 runs (99 to 101 atoms): 366 to 567 s each on 16 vCPUs (AMD EPYC).", "r²SCAN optical spectrum in VASP, 4 runs (99 to 101 atoms): 1,583 to 2,703 s each on 16 vCPUs (AMD EPYC, Intel Xeon)."]}